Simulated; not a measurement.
{"material": "amorphous Si₇₂Ba₁₉Mg₉ oxynitride with 59% N", "family": "silicate glasses and oxynitrides", "design": {"base": "Si", "second": "Ba", "second_percent": 19, "third": "Mg", "third_percent": 9, "fourth": null, "fourth_percent": 0, "nitrogen": 59}, "nominal_atomic_percent": {"Ba": 8.16, "Mg": 3.87, "N": 33.66, "O": 23.39, "Si": 30.93}, "method": "One cell of this glass, which learned potentials quenched from the melt and DFT then relaxed. One cell's values scatter about the glass's. Springs kept the hot anions from pairing. So fast a quench leaves more disorder than a real glass has, and the composition may really crystallise or unmix. VASP then calculated the cells in r²SCAN+rVV10 at one k-point, without spin. A cell counts as relaxed if no force is over 0.15 eV/Å. A learned potential proposes how the ions follow a strain or a field, and directions in which it slides are pinned. That can leave one cell's modulus a fifth too high. The moduli are Voigt's averages, an upper bound. Neighbours are counted within 1.32 times the cation's usual distance to its three nearest anions, and their means are over the cations. The mean bond length averages each kind of bond's median. The formation energy is from the elements' crystals and molecules, whose runs had their own cutoff and k-meshes, with no correction. The electrons' responses are plain r²SCAN's. The spectrum is of independent electrons on a finer mesh, with the empty bands raised by HSE06's shift. Tauc's line is fitted where α is 30,000 to 200,000 per cm, and no gap is given where it ends well below the cells' lowest transitions. The index is at 633 nm, from ε∞ in a finite field, with that spectrum's dispersion.", "check_against_measurements": {"summary": "Against measurements on dense films and bulk glasses of oxides and oxynitrides, this method's mean error, and its root-mean-square error in a change, were: density 1% low and 5% (45 cases); Young's modulus 18% low and 21% (29 cases); index 1% high and 3% (34 cases); dielectric constant κ 3% low and 37% (76 cases); Tauc gap 13% low and 23% (31 cases, and 1 with no value). Over amorphous materials of all sorts, they were 1% high and 2% for 50 bond lengths, and 1% high and 13% for 53 coordination numbers. No formation energy or thermal conductivity was compared.", "properties": {"density": {"bar": "met", "least_change_taken_as_resolved": "12%"}, "Young's modulus": {"bar": "missed, with an error in a change of 21% (23% among films), against a bar of 11% and 64% for predicting no change", "least_change_taken_as_resolved": "26%"}, "refractive index": {"bar": "missed, with an error in a change of 4.1% among films, against a bar of 3.5% and 19% for predicting no change", "least_change_taken_as_resolved": "7%"}, "dielectric constant κ": {"bar": "missed, with an error in a change of 37% (45% among films), against a bar of 15% and 90% for predicting no change", "least_change_taken_as_resolved": "45%"}, "Tauc gap": {"bar": "missed, with an error in a change of 23%, against a bar of 9% and 39% for predicting no change", "least_change_taken_as_resolved": "26%"}, "mean bond length": {"bar": "missed, with an error in a change of 2.7% among films, against a bar of 2% and 22% for predicting no change", "least_change_taken_as_resolved": "4%"}, "mean coordination number": {"bar": "missed, with an error in a change of 13% (15% among films), against a bar of 10% and 69% for predicting no change", "least_change_taken_as_resolved": "17%"}}}, "atoms_in_the_cell": {"Ba": 8, "Mg": 4, "N": 34, "O": 23, "Si": 31}, "density_g_per_cm3": 3.516, "youngs_modulus_gpa": 111.585, "mean_coordination": 4.721, "mean_bond_length_angstrom": 2.119, "formation_energy_ev_per_atom": -1.891, "static_dielectric_constant": 9.949, "refractive_index": 1.854, "tauc_gap_ev": 4.011, "bulk_modulus_gpa": 89.532, "shear_modulus_gpa": 43.174, "electronic_dielectric_constant": 3.342, "hse06_gap_between_levels_at_gamma_ev": 3.521, "failures": [], "structure_from_the_learned_potential": {"cubic_cell_side_angstrom": 11.126, "positions_angstrom": {"Ba": [[1.673, 8.682, 8.043], [6.73, 5.644, 5.186], [1.418, 8.652, 1.027], [3.21, 6.057, 4.248], [9.199, 2.107, 5.804], [3.319, 5.236, 10.23], [4.738, 10.264, 3.758], [1.003, 1.771, 2.983]], "Mg": [[7.924, 8.451, 7.495], [10.162, 3.164, 9.214], [7.156, 3.868, 10.417], [9.094, 6.576, 10.804]], "N": [[8.527, 2.395, 10.669], [9.981, 3.83, 1.395], [10.798, 7.676, 10.002], [2.659, 8.108, 10.235], [10.245, 6.868, 4.301], [5.301, 1.037, 7.934], [6.84, 8.227, 1.148], [4.626, 9.409, 8.657], [7.299, 5.726, 0.118], [10.02, 6.629, 1.531], [1.093, 5.172, 5.503], [10.529, 0.963, 1.032], [0.841, 5.35, 11.068], [5.763, 3.786, 0.902], [2.614, 1.262, 7.575], [6.495, 2.737, 5.82], [4.9, 1.21, 0.445], [9.839, 4.064, 4.162], [9.732, 5.314, 9.295], [0.763, 3.337, 7.874], [8.738, 8.862, 5.539], [2.009, 0.369, 0.506], [7.076, 10.929, 1.483], [5.044, 7.272, 10.837], [6.88, 0.055, 9.77], [8.44, 2.168, 2.46], [9.196, 1.175, 8.327], [3.034, 2.35, 9.789], [6.452, 9.783, 7.008], [10.187, 11.071, 4.479], [11.062, 10.468, 9.825], [8.919, 9.024, 2.83], [5.711, 1.801, 3.091], [1.76, 0.163, 5.012]], "O": [[9.991, 4.695, 6.844], [3.314, 2.635, 1.518], [0.396, 8.88, 5.578], [4.66, 3.371, 7.879], [7.685, 7.775, 9.588], [7.55, 11.089, 4.04], [1.073, 5.9, 8.268], [0.801, 5.212, 2.802], [7.774, 6.231, 7.342], [4.634, 4.01, 4.329], [4.034, 8.277, 2.319], [4.881, 9.839, 0.048], [0.481, 1.786, 9.785], [7.129, 2.779, 8.628], [0.036, 10.929, 7.089], [9.284, 9.543, 8.518], [5.492, 6.193, 2.247], [9.078, 9.358, 0.185], [3.788, 10.186, 6.25], [10.12, 7.219, 7.127], [7.622, 4.815, 2.755], [4.074, 1.469, 5.19], [4.649, 7.727, 6.083]], "Si": [[1.611, 2.192, 8.661], [5.958, 11.065, 0.124], [11.039, 5.208, 1.342], [8.951, 3.8, 2.794], [6.748, 7.269, 10.758], [9.277, 5.87, 7.733], [7.257, 1.001, 2.76], [8.002, 9.43, 1.4], [11.036, 5.241, 4.289], [0.318, 10.569, 5.452], [7.953, 1.42, 9.417], [5.225, 7.65, 1.456], [3.961, 1.928, 8.406], [10.133, 7.963, 5.659], [8.863, 10.039, 4.332], [4.193, 8.679, 10.154], [3.192, 1.494, 0.202], [5.235, 2.558, 4.661], [0.571, 4.757, 7.044], [9.994, 9.105, 9.986], [10.172, 10.96, 8.378], [5.007, 2.487, 1.602], [5.926, 10.624, 8.384], [0.142, 6.067, 9.687], [2.993, 0.533, 6.058], [9.657, 7.495, 2.855], [6.03, 2.519, 7.4], [4.902, 9.075, 6.926], [0.466, 0.567, 10.949], [9.421, 2.184, 0.963], [6.543, 5.117, 1.525]]}}, "structure_relaxed_by_dft": {"cubic_cell_side_angstrom": 11.119, "positions_angstrom": {"Ba": [[1.632, 8.693, 8.032], [6.734, 5.642, 5.17], [1.394, 8.667, 1.036], [3.209, 6.057, 4.183], [9.187, 2.083, 5.797], [3.336, 5.217, 10.164], [4.926, 10.175, 3.874], [0.98, 1.823, 2.974]], "Mg": [[7.898, 8.438, 7.497], [10.144, 3.163, 9.185], [7.14, 3.873, 10.415], [9.088, 6.572, 10.798]], "N": [[8.514, 2.402, 10.67], [10.006, 3.819, 1.408], [10.78, 7.668, 10.0], [2.637, 8.109, 10.22], [10.208, 6.853, 4.313], [5.295, 1.036, 7.925], [6.824, 8.234, 1.158], [4.658, 9.362, 8.658], [7.293, 5.729, 0.133], [10.009, 6.619, 1.531], [1.102, 5.194, 5.507], [10.521, 0.954, 1.018], [0.858, 5.353, 11.072], [5.739, 3.794, 0.917], [2.607, 1.25, 7.564], [6.499, 2.737, 5.814], [4.904, 1.222, 0.438], [9.846, 4.052, 4.179], [9.733, 5.312, 9.289], [0.749, 3.33, 7.858], [8.725, 8.875, 5.536], [2.012, 0.36, 0.48], [7.079, 10.936, 1.477], [5.02, 7.262, 10.86], [6.873, 0.052, 9.761], [8.453, 2.166, 2.466], [9.179, 1.185, 8.321], [3.028, 2.338, 9.778], [6.435, 9.795, 6.965], [10.189, 11.067, 4.438], [11.049, 10.459, 9.804], [8.897, 9.017, 2.827], [5.717, 1.789, 3.093], [1.75, 0.181, 4.991]], "O": [[9.989, 4.705, 6.833], [3.3, 2.616, 1.534], [0.397, 8.874, 5.548], [4.646, 3.379, 7.867], [7.651, 7.774, 9.578], [7.559, 11.095, 4.044], [1.091, 5.896, 8.276], [0.801, 5.229, 2.817], [7.776, 6.251, 7.326], [4.625, 3.994, 4.308], [4.026, 8.274, 2.349], [4.868, 9.837, 0.042], [0.47, 1.785, 9.766], [7.117, 2.788, 8.629], [0.009, 10.929, 7.062], [9.264, 9.537, 8.502], [5.519, 6.202, 2.291], [9.068, 9.339, 0.181], [3.751, 10.148, 6.266], [10.128, 7.23, 7.128], [7.635, 4.802, 2.757], [4.104, 1.427, 5.19], [4.675, 7.709, 6.061]], "Si": [[1.604, 2.184, 8.642], [5.95, 11.06, 0.126], [11.04, 5.213, 1.35], [8.97, 3.79, 2.802], [6.726, 7.263, 10.762], [9.28, 5.878, 7.73], [7.261, 1.009, 2.755], [7.991, 9.43, 1.396], [11.028, 5.245, 4.305], [0.316, 10.567, 5.427], [7.941, 1.424, 9.423], [5.217, 7.645, 1.476], [3.953, 1.922, 8.394], [10.117, 7.965, 5.654], [8.869, 10.034, 4.314], [4.179, 8.67, 10.162], [3.195, 1.491, 0.201], [5.236, 2.545, 4.655], [0.582, 4.76, 7.043], [9.979, 9.096, 9.971], [10.15, 10.959, 8.365], [4.996, 2.482, 1.616], [5.928, 10.616, 8.373], [0.149, 6.065, 9.691], [2.986, 0.52, 6.042], [9.625, 7.476, 2.856], [6.024, 2.523, 7.395], [4.894, 9.055, 6.929], [0.467, 0.567, 10.929], [9.423, 2.184, 0.962], [6.542, 5.11, 1.539]]}}, "run_times": ["melt and quench on the learned potential PET-MAD-S 1.6 (with VASP's single points, to correct its pressure), 6 runs (100 to 103 atoms): 3,896 to 6,998 s each on 4 vCPUs (AMD EPYC, Intel Xeon).", "r²SCAN+rVV10 relaxation in VASP, 6 runs (100 to 103 atoms): 322 to 910 s each on 16 vCPUs (AMD EPYC, Intel Xeon).", "r²SCAN response to a field in VASP, 4 runs (100 to 103 atoms): 1,116 to 1,883 s each on 16 vCPUs (AMD EPYC).", "r²SCAN+rVV10 force constants in VASP, 4 runs (100 to 103 atoms): 482 to 698 s each on 16 vCPUs (AMD EPYC, Intel Xeon).", "r²SCAN+rVV10 elastic constants in VASP, 6 runs (100 to 103 atoms): 784 to 1,155 s each on 16 vCPUs (AMD EPYC, Intel Xeon).", "HSE06 levels in VASP, 4 runs (100 to 103 atoms): 154 to 244 s each on 16 vCPUs (AMD EPYC).", "r²SCAN optical spectrum in VASP, 4 runs (100 to 103 atoms): 554 to 765 s each on 16 vCPUs (AMD EPYC, Intel Xeon).", "r²SCAN response to a field in VASP (again, by damped steps, as the Born charges had missed their sum rule) (102 atoms): 2,463 s on 16 vCPUs (AMD EPYC)."]}